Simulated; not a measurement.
{"formula": "CoPa6Cl15", "space_group": "Im-3m", "property": "orbital make-up of the electronic states", "method": {"name": "r²SCAN+U+rVV10 (U = 2.3 eV on Co), with Löwdin's projections of the states", "program": "our DFT code", "known_error": "In our tests on eleven compounds of Cr to Ni, VASP's U, which acts on other orbitals than our DFT code's, gave the d states 1 to 9 points more of the valence edge, in one made the lowest empty state another band's, and moved the d states' centre up by up to 0.4 eV and the anion's p down by up to 0.6 in the five where those were compared, while another choice of orbitals often changes a share by 10 to 60% of itself."}, "notes": ["Our DFT code projects the states on free atoms' orbitals, made orthogonal by Löwdin's method, and our own script averages over energy, so counts and shares are approximate.", "The remaining notes are on the crystal's structure and ground state.", "Few compounds of Pa have been made, so a missing competing phase is likelier than usual.", "A partly filled 5f shell has several states in r²SCAN, and a calculation can end in one that is up to 0.1 eV per atom above the lowest, with another gap and another ranking of the magnetic orders.", "r²SCAN puts the filled 5f levels of protactinium too high and the empty ones too low, so the real gap may be much wider than r²SCAN's, as it was by 1.5 to 2 eV in our tests of three dioxides.", "The ground state's two gaps alone don't show whether spin–orbit coupling has inverted the bands.", "With spin–orbit coupling a gap in r²SCAN+U+rVV10 is usually too narrow, unless the bands are inverted, so it needn't be nearer the real one than the gap without.", "r²SCAN+U+rVV10 can choose the wrong magnetic order, or give one to a crystal that really has none."], "caution": "The crystal's structure or ground state is in some doubt; see the notes after the results.", "structure": {"cell": {"a": 10.918}, "sites": [["Co", "2a", 0, 0, 0], ["Pa", "12e", 0.2455, 0, 0], ["Cl", "6b", 0, 0.5, 0.5], ["Cl", "24h", 0, 0.2514, 0.2514]], "relaxed_in": "r²SCAN+U+rVV10 (U = 2.3 eV on Co)", "starting_structure": "a calculated one from the Alexandria database"}, "values": {"filled_shells": null, "shares_of_the_band_edges_percent": null}, "ground_state": {"method": "r²SCAN+U+rVV10", "program": "our DFT code", "energy_above_hull_meV_per_atom": 120, "magnetic_order": "ferrimagnetic"}, "notes_on_the_results": {"notes": ["A run for this analysis departs from the ground state's: a moment differs by 0.54 μB and the gap between the same k-points is 0.43 eV in place of 0.64. So one of the two isn't converged, or they are in different states. For that reason its figures, which follow, don't count as the crystal's values. Filled states per atom, of the shells that this analysis covers, with their centre, and in brackets their mean energies around the 10% and the 90% mark: Co 3d, 7.6 electrons at −2.81 eV (−3.35 to −2.20); Pa 6d, 2.2 electrons at −4.04 eV (−10.05 to −0.27); Pa 5f, 1.7 electrons at −1.24 eV (−4.93 to −0.14); Cl 3p, 5.3 electrons at −5.15 eV (−6.12 to −4.36). Energies are from the valence-band top, and states are counted down to −12 eV, or −17 for Pa 6d and Cl 3p. A shell may have gaps between its marks, and a little weight in a distant band can pull either one far out. The d shell of Pa is wide enough to take in part of its neighbours' states, so its count can be too high. The U lowers the filled states of the shell that it acts on and raises the empty ones, so these figures depend on its size. In reality the 5f states of Pa are much changed by spin–orbit coupling and by correlation, which are left out, so their figures are only a rough guide.", "A run for this analysis departs from the ground state's: a moment differs by 0.54 μB and the gap between the same k-points is 0.43 eV in place of 0.64. So one of the two isn't converged, or they are in different states. For that reason its figures, which follow, don't count as the crystal's values. States within 0.3 eV of the valence-band top: 59% Pa 5f, 29% Pa 6d, 5% Cl 3p and 7% in other orbitals. The highest filled state itself is 49% Pa 6d, 31% Pa 5f, 10% Cl 3p and 9% in other orbitals. The d shell of Pa is wide enough to take in part of its neighbours' states, so its share can be too high. States within 0.3 eV of the conduction-band bottom: 89% Pa 5f, 5% Pa 6d, 3% Cl 3p and 1% Co 3d. The lowest empty state itself is 83% Pa 5f, 12% Pa 6d and 3% Cl 3p. The analysis covers only Co 3d, Pa 6d, Pa 5f and Cl 3p, so any other shell, such as the s of Co and Pa, counts among the other orbitals, however large its part. The other spin's edge lies 0.09 eV below the top and 0.12 eV above the bottom. The top and the bottom have opposite spins. The U lowers the filled states of the shell that it acts on and raises the empty ones, so these figures depend on its size. In reality the 5f states of Pa are much changed by spin–orbit coupling and by correlation, which are left out, so their figures are only a rough guide.", "The remaining notes are on the crystal's structure and ground state.", "The lowest calculated mixture of competing phases rests on the fitted energy of Co, with which that metal's compounds are usually off by 0.1 eV for each of its atoms, and seldom by over 0.3. Alloys and other metal-rich compounds of Co are left out in r²SCAN+U+rVV10, and one of them might lower the mixture.", "The ground state's moments on protactinium are the spins alone, without the orbital moments that spin–orbit coupling brings. The real moments on protactinium, and their order, may be quite different, or they may vanish."]}, "run_times": {"this_property": ["Our DFT code, r²SCAN+U+rVV10 single point with density of states, 2 runs (22 atoms, 7×7×7 k-mesh for the density of states, spin-polarised): 3.3 min (4×4×4 k-mesh) and 5.8 min (6×6×6 k-mesh) on 16 vCPUs (Intel Xeon)."]}}